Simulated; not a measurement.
{"formula": "CsSmCdSe3", "space_group": "Cmcm", "property": "relaxed structure and ground state", "method": {"name": "r²SCAN+D4", "program": "our DFT code", "in_general": "The crystal is relaxed with density functional theory in our DFT code, a plane-wave PAW code, using r²SCAN+D4, with spin. That is r²SCAN, a meta-GGA functional, with the D4 correction for dispersion forces. DFT starts from a learned potential's guess (PET-MAD or PET-OMat) where that lies near the starting structure, and from the starting structure too where the guess goes far. A few collinear magnetic orders are tried wherever a moment survives, and the relaxation keeps the starting symmetry unless such an order lowers it. All this is at 0 K, for perfectly ordered crystals, without zero-point energy, spin–orbit coupling or a Hubbard U. D4 adds an attraction between pairs of atoms, whose strength goes by their elements, their numbers of neighbours and their estimated charges, and a term for triples. For many elements the pairs' strength can change abruptly with the number of neighbours, which put steps of up to 40 meV per atom in the energies of their measured crystals as we scaled the cells. Such steps turned up with Be, Na, Mg, K, Ca, Cr, Mn, Fe, Co, Ni, Rb, Sr, Tc, Ru, Pd, In, Sn, Cs, Ba, Eu, Re, Os, Tl and Pb, though seldom with some of them. Smaller ones, of up to about 7 meV per atom, also turned up with some of the other elements, most often Mo and W.", "caveats": ["Holding 4f in the core leaves false steps in formation energy. Beyond La's own error against measurement, our sesquioxides in plain r²SCAN are bound too weakly by 0.4 eV for each Pr, 0.25 for Nd and 0.1 for Sm, and too strongly by up to 0.1 for Tb to Er and 0.2 for Tm.", "The steps are smaller in alloys. The energy above competing phases mostly cancels these steps. A frozen 4f shell overstates the lanthanides' contraction. In our r²SCAN tests against measured cells, insulators' volumes were typically 2% too large with Pr or Nd and 1 to 2% too small with Dy to Tm, against 0.5% too large with Y, La or Lu.", "Our PAW files hold the 4f electrons of Sm in the core, as those of a trivalent ion, so its 4f moments and levels are left out unless a method treats that shell by name."]}, "notes": ["Sm is calculated as trivalent, with its 4f electrons held in the core, so their moment and levels are left out. Its PAW file is pslibrary's, regenerated by Quantum ESPRESSO 7.5's atomic code with an added f projector that was set by agreement with VASP.", "Holding 4f in the core leaves false steps in formation energy. Beyond La's own error against measurement, our sesquioxides in plain r²SCAN are bound too weakly by 0.4 eV for each Pr, 0.25 for Nd and 0.1 for Sm, and too strongly by up to 0.1 for Tb to Er and 0.2 for Tm. Gd's and Lu's, with 4f in the valence, are 0.15 and 0.2 too weak on that scale. The steps are smaller in alloys. The energy above competing phases mostly cancels these steps. A frozen 4f shell overstates the lanthanides' contraction. In our r²SCAN tests against measured cells, insulators' volumes were typically 2% too large with Pr or Nd and 1 to 2% too small with Dy to Tm, against 0.5% too large with Y, La or Lu.", "The dispersion term of r²SCAN+D4 can change abruptly with an atom's number of neighbours. As we scaled measured crystals' cells, this put steps of up to 5 meV per atom in the energies of some with Cs. We didn't check this crystal or its elements' references for such a step. One could make its cell and energy wrong."], "structure": {"cell": {"a": 4.319, "b": 15.956, "c": 11.267}, "sites": [["Cs", "4c", 0, 0.2573, 0.25], ["Sm", "4a", 0, 0, 0], ["Cd", "4c", 0, 0.5412, 0.25], ["Se", "4c", 0, 0.9403, 0.25], ["Se", "8f", 0, 0.3787, 0.5489]], "relaxed_in": "r²SCAN+D4", "starting_structure": "a measured one from the Crystallography Open Database", "before_relaxation": {"space_group": "Cmcm", "cell": {"a": 4.3, "b": 15.779, "c": 11.201}, "sites": [["Cs", "4c", 0, 0.2575, 0.25], ["Sm", "4a", 0, 0, 0], ["Cd", "4c", 0, 0.5407, 0.25], ["Se", "4c", 0, 0.9397, 0.25], ["Se", "8f", 0, 0.3783, 0.5488]]}}, "values": {"volume_Å3_per_atom": 32.35, "density_g_per_cm3": 5.41, "band_gap_eV": 2.6, "least_direct_gap_eV": 2.6, "magnetic_order_without_4f_moments": "none"}, "measured": ["Measured at 153 K: a = 4.300 Å, b = 15.779 Å and c = 11.201 Å (Mitchell et al., Inorganic Chemistry, 2003; COD 4313791). The relaxed volume is 2.2% larger. In the measured cell, the relaxed fractional coordinates put every atom within 0.01 Å of its measured place."], "notes_on_the_results": {"notes": ["Relaxed CsSmCdSe₃: space group Cmcm, 12 atoms in the primitive cell, 32.35 Å³ per atom, 5.41 g/cm³", "Neighbours: Cs has 8 Se (2 at 3.63, 4 at 3.81 and 2 at 3.88 Å). Sm has 6 Se (4 at 2.95 and 2 at 2.97 Å) [SmSe₆ octahedron, angles 86 to 94°]. Cd has 4 Se (2 at 2.60 and 2 at 2.69 Å) [CdSe₄ tetrahedron, angles 107 to 121°]. Se1 has 2 Cd at 2.69 Å (107° apart), 2 Sm at 2.97 Å and 2 Cs at 3.63 Å. Se2 has 1 Cd at 2.60 Å, 2 Sm at 2.95 Å and 3 Cs (2 at 3.81 and 1 at 3.88 Å). The shortest Sm–Cd distance is 3.61 Å.", "Formation energy: −1.607 eV per atom, from bcc Cs (space group Im-3m), rhombohedral Sm (space group R-3m), hcp Cd (space group P6_3/mmc) and trigonal Se (space group P3_121).", "Magnetism: no moments survive from a start with parallel spins. Sm's 4f moment is left out, since its 4f electrons are held in the core.", "Band gap (r²SCAN+D4): 2.60 eV, direct, at Γ."]}, "run_times": {"this_calculation": ["Our DFT code, r²SCAN+D4 single point, 2 runs (12 atoms): 18 s (120 k-points) and 39 s (24 k-points, spin-polarised) on 4 vCPUs.", "Our DFT code, r²SCAN+D4 relaxation (12 atoms, 24 k-points, 5 steps): 28 s on 4 vCPUs (Intel Xeon).", "Our DFT code, r²SCAN+D4 single point with band energies (12 atoms, 24 k-points, bands at 49 k-points): 10 s on 16 vCPUs (Intel Xeon).", "Our DFT code, r²SCAN+D4 single point with band energies (12 atoms, 24 k-points, bands at 8 k-points): 7 s on 4 vCPUs (AMD EPYC).", "Together these used 8.8 vCPU-minutes."]}}